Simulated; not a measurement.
{"formula": "LiUSb2S6", "space_group": "P2_1/c", "property": "Bader charges", "method": {"name": "r²SCAN+rVV10, with Bader's analysis of the density", "program": "our DFT code", "known_error": "In our tests on over 100 crystals, our DFT code's and VASP's mean charges of an element differed by 0.01 e in the median, and by about 0.3 e at most, in perchlorates, where our DFT code's match a calculation with all the electrons."}, "notes": ["A Bader charge is not an oxidation state: in a salt it's usually smaller, and in an alloy it also counts how the atoms share the space.", "Our own script averages the atoms' charges, and gives any maximum of the density on a bond between two like atoms of a non-metal or metalloid to those atoms.", "The values leave out spin–orbit coupling.", "The remaining notes are on the crystal's structure and ground state.", "A partly filled 5f shell has several states in r²SCAN, and a calculation can end in one that is up to 0.1 eV per atom above the lowest, with another gap and another ranking of the magnetic orders.", "The ground state's moments on uranium are the spins alone, without the orbital moments that spin–orbit coupling brings. The real moments on uranium, and their order, may be quite different, or they may vanish.", "r²SCAN puts the filled 5f levels of uranium too high and the empty ones too low, so the real gap may be much wider than r²SCAN's.", "With spin–orbit coupling a gap in r²SCAN+rVV10 is usually too narrow, so it needn't be nearer the real one than the gap without.", "r²SCAN+rVV10 can choose the wrong magnetic order, or give one to a crystal that really has none."], "caution": "The crystal's structure or ground state is in some doubt; see the notes after the results.", "structure": {"cell": {"a": 6.76, "b": 7.349, "c": 11.861, "beta": 125.28}, "sites": [["Li", "2a", 0, 0, 0], ["U", "2d", 0.5, 0, 0.5], ["Sb", "4e", 0.1977, 0.1226, 0.6845], ["S", "4e", 0.1261, 0.0508, 0.2483], ["S", "4e", 0.2054, 0.6825, 0.042], ["S", "4e", 0.394, 0.211, 0.085]], "relaxed_in": "r²SCAN+rVV10", "starting_structure": "a calculated one from the Alexandria database"}, "values": {"mean_charges_e": {"Li": 0.9, "U": 2.17, "Sb": 1.32, "S": -0.95}, "mean_basin_volumes_Å3": {"Li": 3.7, "U": 18.4, "Sb": 22.3, "S": 29.0}}, "ground_state": {"method": "r²SCAN+rVV10", "program": "our DFT code", "energy_above_hull_meV_per_atom": 65, "magnetic_order": "antiferromagnetic", "kind_of_order_is_decided_in_this_method": false}, "notes_on_the_results": {"notes": ["The remaining notes are on the crystal's structure and ground state.", "The magnetic order is undecided, since the lowest states are too close to rank with confidence.", "The gap depends on the order: in r²SCAN+rVV10 and on the same k-points, another state, with a net moment of 1.0 μB per formula unit, has a gap that is 0.13 eV narrower."]}, "run_times": {"this_property": ["Our DFT code, r²SCAN+rVV10 single point with Bader charges (20 atoms, 90 k-points, spin-polarised): 12 min on 16 vCPUs (Intel Xeon)."]}}